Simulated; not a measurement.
{"series": "Ni(CH3N(CH3)CH2CHN(CH3)CH3)*, on the clean faces of conductors", "what_changes": "the face", "about": "These values are gathered from the members' own records, and the series may have further members that aren't given here. A pair of members is compared in the methods that have both. The methods disagree on it if two put it in opposite orders, each by more than any stated margin, and it's otherwise too close to tell if one is within that margin. Signs are counted likewise. A percentage is null where the mean size is within the margin. Agreement between methods doesn't show that they're right.", "quantities": [{"quantity": "the energy of Ni(solid) + 6 CH4(g) + 2 NH3(g) → Ni(CH3N(CH3)CH2CHN(CH3)CH3)* + 7.5 H2(g), in eV", "methods_and_checks": ["Plane-wave PAW DFT. rev-vdW-DF2 made the structures and vibrations, from starts that learned potentials proposed, and r²SCAN+rVV10, optB88-vdW and RPBE are single points on those structures. optB88-vdW is close kin to rev-vdW-DF2, so their agreement shows little, and RPBE has no dispersion, so it binds large fragments too weakly. A star marks what is adsorbed. Each fragment is alone in its cell on a clean face, where a film that grows is crowded and rough. Energies are electronic, with no zero-point energy unless they say so. Against 9 binding energies of H, O and small molecules on Ru, Rh and Ir, derived from measurements, the mean absolute error was 0.33 eV (29% of the mean size) in rev-vdW-DF2, 0.49 (43%) in r²SCAN+rVV10, 0.33 (29%) in optB88-vdW and 0.29 (25%) in RPBE. In rev-vdW-DF2, all of them were too strong. RPBE's error is mostly that of NH₃ and two alkanes, which it binds too weakly or not at all. In rev-vdW-DF2, 7 differences between them of over 0.2 eV (0.61 on average) were 25% off, and 100% had the right sign. So rev-vdW-DF2 missed our pass mark (0.2 eV and 25%, with differences under 50% off and 85% right in sign). Trends between faces are barely tested. No measured case had a halogen, a precursor or a large ligand, or was on Mo or a compound. In all 26 whole reactions that were checked against tabulated enthalpies (of metal halides, carbonyls and RuO₄), all four methods put the way from the gaseous precursor to the film too far uphill, by a mean 1.6 to 1.9 eV a molecule (47% to 57% of the mean size). Their spread doesn't show this error, and how it's shared among the steps is unknown."], "members": [{"member": "Ni(111)", "rev-vdW-DF2": 5.36, "r²SCAN+rVV10": 6.18, "optB88-vdW": 5.13, "RPBE": 8.06}, {"member": "NiAl(100)", "rev-vdW-DF2": 3.62, "r²SCAN+rVV10": 4.34, "optB88-vdW": 3.44, "RPBE": 6.46}, {"member": "NiAl(110)", "rev-vdW-DF2": 5.37, "r²SCAN+rVV10": 6.11, "optB88-vdW": 5.2, "RPBE": 8.09}, {"member": "NiSi(010)", "rev-vdW-DF2": 3.43, "r²SCAN+rVV10": 3.8, "optB88-vdW": 3.39, "RPBE": 6.67}, {"member": "NiSi₂(111)", "rev-vdW-DF2": 4.2, "r²SCAN+rVV10": 4.82, "optB88-vdW": 4.13, "RPBE": 7.22}, {"member": "δ-Ni₂Si(100)", "rev-vdW-DF2": 3.88, "r²SCAN+rVV10": 4.42, "optB88-vdW": 3.79, "RPBE": 6.89}], "agreement": {"margin": 0.05, "all methods but RPBE": {"on_each_member's_sign": {"agree": 6, "disagree": 0}, "on_each_pair's_order": {"agree": 13, "disagree": 1, "too_close_to_tell": 1}}, "all methods": {"on_each_member's_sign": {"agree": 6, "disagree": 0}, "on_each_pair's_order": {"agree": 13, "disagree": 2}}, "r²SCAN+rVV10 against rev-vdW-DF2": {"on_each_member's_sign": {"agree": 6, "disagree": 0}, "on_each_pair's_order": {"agree": 14, "disagree": 0, "too_close_to_tell": 1}, "mean_difference": 0.635, "mean_absolute_difference_as_percent_of_the_mean_size": 14.7, "mean_absolute_difference_in_changes_between_members_as_percent_of_their_mean_size": 19.4}, "optB88-vdW against rev-vdW-DF2": {"on_each_member's_sign": {"agree": 6, "disagree": 0}, "on_each_pair's_order": {"agree": 13, "disagree": 0, "too_close_to_tell": 2}, "mean_difference": -0.13, "mean_absolute_difference_as_percent_of_the_mean_size": 3.0, "mean_absolute_difference_in_changes_between_members_as_percent_of_their_mean_size": 8.9}, "RPBE against rev-vdW-DF2": {"on_each_member's_sign": {"agree": 6, "disagree": 0}, "on_each_pair's_order": {"agree": 13, "disagree": 1, "too_close_to_tell": 1}, "mean_difference": 2.92, "mean_absolute_difference_as_percent_of_the_mean_size": 67.8, "mean_absolute_difference_in_changes_between_members_as_percent_of_their_mean_size": 24.7}}}]}